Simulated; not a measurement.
{"formula": "BaSr2Re2O9", "space_group": "R-3m", "property": "relaxed structure and formation energy", "method": {"name": "r²SCAN", "program": "dft", "known_error": "On oxides and halides in our tests, it missed measured formation enthalpies by 0.07 eV per atom and volumes by 1% on average. Its competing phases and elements may have used any of our builds. Put on one zero, their energies agreed within 0.13 meV per atom in nine of ten, but about one magnetic run in fifty ended in another state."}, "notes": ["A learned potential took the relaxation's first steps, and DFT finished it. No distortion of lower symmetry was looked for, except any that an order of spins or orbitals brings, so the crystal may be unstable against one.", "The values with spin–orbit coupling rest on a further run, with no atom moved and the spins started along c. All the others leave it out.", "The hull is built from a list of measured and predicted phases of these elements, in the same method. Most of those were relaxed by a learned potential and then loosely by DFT, which in a few left the potential's cell as it was.", "In our tests the cohesive energies of 22 transition metals missed by 0.4 eV per atom on average, and a compound carries its elements' errors in proportion.", "The states at the Fermi level are averaged over about 0.1 eV.", "A label such as O1 counts that element's sites, in the structure's order.", "The formation energy is relative to bcc Ba, fcc Sr (ferromagnetic in r²SCAN, unlike the real metal; the moments lower that metal by about 8 meV per Sr atom), hcp Re and O₂ molecules.", "Our list of phases has no other structure of this formula, so none was compared.", "Without a U, r²SCAN can turn an insulating oxide or halide with moments into a metal.", "r²SCAN can give a metal moments that are too large, or that the real one lacks, and can choose the wrong order."], "caution": "Some of these results are doubtful; see the notes after them.", "values": {"formation_energy_eV_per_atom": -2.482, "energy_above_hull_meV_per_atom": 34, "cohesive_energy_eV_per_atom": 5.79, "band_gap_eV": 0.0, "states_at_fermi_level_per_eV_per_atom": 0.34, "unenhanced_sommerfeld_coefficient_mJ_per_K2_per_mol_of_atoms": 0.8, "density_g_per_cm3": 7.55, "volume_Å3_per_atom": 13.02, "magnetic_order": "antiferromagnetic", "kind_of_order_is_decided_in_this_method": false, "net_moment_μB_per_formula_unit": 0.0, "formation_energy_with_spin_orbit_eV_per_atom": -2.478, "band_gap_with_spin_orbit_eV": 0.0, "states_at_fermi_level_with_spin_orbit_per_eV_per_atom": 0.31, "dimensions_of_bonding": 3, "is_polar": false, "nearest_neighbours_Å": {"Re–O": 1.83, "Sr–O": 2.62, "Ba–O": 2.74}, "neighbours": {"Ba": "12 O (6 at 2.74 and 6 at 2.80 Å) [BaO₁₂ cuboctahedron]", "Sr": "12 O (3 at 2.62, 6 at 2.82 and 3 at 2.99 Å) [SrO₁₂ anticuboctahedron]", "Re": "6 O (3 at 1.83 and 3 at 2.03 Å) [ReO₆ octahedron, uneven bonds, angles 87 to 95°]", "O1": "2 Re at 2.03 Å (180° apart), 2 Ba at 2.80 Å and 2 Sr at 2.99 Å", "O2": "1 Re at 1.83 Å, 3 Sr (1 at 2.62 and 2 at 2.82 Å) and 1 Ba at 2.74 Å"}, "shortest_distances_of_other_pairs_Å": {"Ba–Re": 3.46, "Sr–Re": 3.48, "Sr–Sr": 3.64}, "lowest_mixture_of_other_formulas": [{"formula": "Ba2SrRe2O9", "space_group": "R-3m", "share_of_atoms": 0.429, "formation_energy_eV_per_atom": -2.517, "structure_is_from": "our own calculations"}, {"formula": "Sr5Re2O12", "space_group": "R-3c", "share_of_atoms": 0.323, "formation_energy_eV_per_atom": -2.682, "structure_is_from": "the Materials Project"}, {"formula": "SrReO3", "space_group": "C2/m", "share_of_atoms": 0.136, "formation_energy_eV_per_atom": -2.375, "structure_is_by_analogy": true}, {"formula": "BaRe2O8", "space_group": "P31m", "share_of_atoms": 0.112, "formation_energy_eV_per_atom": -2.205, "structure_is_by_analogy": true}], "energy_above_that_mixture_meV_per_atom": 34}, "structure": {"cell": {"a": 5.602, "c": 20.121}, "sites": [["Ba", "3a", 0, 0, 0], ["Sr", "6c", 0, 0, 0.2083], ["Re", "6c", 0, 0, 0.3942], ["O", "9e", 0.5, 0, 0], ["O", "18h", 0.1609, 0.8391, 0.5585]], "relaxed_in": "r²SCAN", "before_relaxation": {"source": "a calculated one, made by putting other elements into a structure from the Materials Project or the Crystallography Open Database and relaxing it with the learned potential PET-OMat", "space_group": "R-3m", "cell": {"a": 5.667, "c": 20.425}, "sites": [["Ba", "3a", 0, 0, 0], ["Sr", "6c", 0, 0, 0.207], ["Re", "6c", 0, 0, 0.3936], ["O", "9e", 0.5, 0, 0], ["O", "18h", 0.1609, 0.8391, 0.559]]}}, "notes_on_the_results": {"notes": ["Through its 12 O, Ba shares faces with 8 Sr and 6 Re, and corners with 6 Ba. Through its 12 O, Sr shares faces with 4 Ba, 3 Sr and 4 Re, and corners with 9 Sr and 3 Re. Through its 6 O, Re shares faces with 3 Ba and 4 Sr, and corners with 3 Sr and 3 Re (Re–O–Re 180°).", "The magnetic order is undecided, since the lowest states are too close to rank with confidence.", "In its magnetic order, a distortion strains the crystal by up to 0.3% and shifts atoms by up to 0.02 Å, which is averaged out in the structure that is given.", "Its Fermi level lies about 0.7 eV above a gap of about 2.0 eV, with 4 electrons between them for every 28 atoms.", "The moments vanish in a run with spin–orbit coupling, so the magnetic order that is given may exist only without it."]}, "run_times": {"relaxation_and_ground_state": ["The learned potential PET-MAD, first guess at the structure, which DFT may not use (14 atoms): 8 s on 4 vCPUs (Intel Xeon).", "r²SCAN single point, 7 runs: from 5 s (14 atoms, 100 k-points, light settings) to 19 s (28 atoms, 50 k-points, spin-polarised, light settings) on 4 vCPUs, summing to 84 s.", "r²SCAN single point, 8 runs (spin-polarised): from 12 s (28 atoms, 64 k-points, light settings) to 87 s (28 atoms, 392 k-points) on 16 vCPUs (Intel Xeon), summing to 3.9 min.", "r²SCAN relaxation, 2 runs (spin-polarised, 6 steps): 26 s (14 atoms, 245 k-points) and 75 s (28 atoms, 120 k-points) on 16 vCPUs (Intel Xeon).", "r²SCAN single point with band energies (28 atoms, 392 k-points, bands at 164 k-points, spin-polarised): 1.9 min on 16 vCPUs (Intel Xeon).", "r²SCAN single point with density of states (28 atoms, 60 k-points, 480-point k-mesh for the density of states, spin-polarised): 34 s on 16 vCPUs (AMD EPYC).", "r²SCAN+SOC single point with density of states, 2 runs (28 atoms, 60 k-points, 480-point k-mesh for the density of states): 1.7 to 1.9 min each on 16 vCPUs (AMD EPYC).", "Together these used 3.2 vCPU-hours."]}}